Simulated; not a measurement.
{"formula": "BaTe2", "space_group": "I4/mcm", "property": "electronic permittivity and Born charges", "method": {"name": "HSE06 perturbation theory, with the ions held, on the structure from r²SCAN+rVV10", "program": "dft", "known_error": "In our tests of HSE06 on 19 crystals without moments, the electronic permittivity was typically 2% from the measured one, and at worst 35% too low."}, "notes": ["The indices and the reflectance, at normal incidence, hold well below the gap and above the vibrations, and the polarisability is by Clausius and Mossotti's relation. A single permittivity is a mean over directions, and the single index and the reflectance follow from the mean electronic permittivity. The principal indices are listed lowest first, and the birefringence is their spread.", "Tensors have x along a and y in the plane of a and b, and a Born tensor is that of the atom at its site's listed position, with a row for each direction of the field.", "The structure's stability wasn't tested in HSE06.", "The values leave out spin–orbit coupling.", "The remaining notes are on the crystal's structure and ground state.", "Without spin–orbit coupling, a narrow gap in r²SCAN+rVV10 of a compound of Sb, Te, Hg or Tl can be too wide as well as too narrow."], "caution": "Some of these results are doubtful; see the notes after them.", "values": {"electronic_permittivity": 7.14, "refractive_index": 2.67, "principal_refractive_indices": [2.308, 2.836, 2.836], "birefringence": 0.528, "reflectance_below_the_gap": 0.207, "electronic_polarisability_Å3_per_formula_unit": 18.6, "electronic_permittivity_tensor": [[8.04, 0, 0], [0, 8.04, 0], [0, 0, 5.33]], "born_charges_e": [{"site": "Ba", "mean": 2.64, "tensor": [[2.53, 0, 0], [0, 2.53, 0], [0, 0, 2.86]]}, {"site": "Te", "mean": -1.32, "tensor": [[-1.27, 0.87, 0], [0.87, -1.27, 0], [0, 0, -1.43]]}]}, "structure": {"cell": {"a": 7.204, "c": 8.925}, "sites": [["Ba", "4a", 0, 0, 0.25], ["Te", "8h", 0.1368, 0.6368, 0]], "relaxed_in": "r²SCAN+rVV10", "starting_structure": "a calculated one from the Materials Project"}, "ground_state": {"method": "r²SCAN+rVV10", "program": "dft", "energy_above_hull_meV_per_atom": 0, "magnetic_order": "none"}, "notes_on_the_results": {"notes": ["Where the gap without exact exchange is narrow or closed, as it is here, HSE06's electronic permittivity can be far off.", "The remaining notes are on the crystal's structure and ground state.", "Learned potentials relaxed some other structures of this formula and put them higher, and DFT didn't calculate them, so one may still be lower."]}, "run_times": {"this_property": ["HSE06 single point (6 atoms, 3×3×3 k-mesh): 7 s on 16 vCPUs (AMD EPYC).", "HSE06 DFPT permittivity and Born charges with their ground state (6 atoms, 3×3×3 k-mesh, 6×6×6 k-mesh for the field's response in a reduced basis, 2×2×2 k-mesh for the exact exchange in that response): 8.1 min on 16 vCPUs (AMD EPYC).", "Together these used 2.2 vCPU-hours."]}}